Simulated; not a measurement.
{"formula": "Cu3In3SiSe8", "space_group": "P-4", "property": "orbital make-up of the electronic states", "method": {"name": "r²SCAN+rVV10, with Löwdin's projections of the states", "program": "our DFT code", "known_error": "In our tests on 61 crystals, our DFT code and VASP agreed within 0.05 eV on a centre and 1 point on a share nine times in ten, but another choice of orbitals often changes a share by 10 to 60% of itself, and typically moves a centre by 0.1 eV, or by 0.3 for an early metal's d and 0.7 for a metal's p."}, "notes": ["Our DFT code projects the states on free atoms' orbitals, made orthogonal by Löwdin's method, and our own script averages over energy, so counts and shares are approximate.", "A shell's centre is the mean energy of the middle 80% of its filled states, over all its element's atoms, and its marks are the means around their 10% and 90% points. Its count includes its share of the bonds, so a formally empty shell has one too.", "The shares of the highest filled and the lowest empty state are means over any states that are degenerate with them. Those within 0.3 eV can differ, since a flatter band nearby can outweigh that state.", "The rest of the states lies in shells that aren't named, such as most elements' outer s, or in no orbital, as between the atoms. At the lowest empty state it is so large that the named shells are a poor description. Most metals' empty p shells aren't projected on, so their neighbours' counts and shares take in part of that weight.", "These states are calculated without spin–orbit coupling, which would split In 5p and Se 4p.", "The remaining notes are on the crystal's structure and ground state.", "r²SCAN+rVV10 puts Cu's and Ag's filled d levels too high, so such a compound's gap is typically 0.6 to 1.1 eV too narrow, and can close."], "caution": "Some of these results are doubtful; see the notes after them.", "structure": {"cell": {"a": 5.76, "c": 10.985}, "sites": [["Cu", "1a", 0, 0, 0], ["Cu", "2g", 0, 0.5, 0.2668], ["In", "1c", 0.5, 0.5, 0], ["In", "2g", 0, 0.5, 0.7353], ["Si", "1b", 0, 0, 0.5], ["Se", "4h", 0.2211, 0.2524, 0.1327], ["Se", "4h", 0.2316, 0.7394, 0.3986]], "relaxed_in": "r²SCAN+rVV10", "starting_structure": "a calculated one from the Materials Project"}, "values": {"filled_shells": {"Cu 3d": {"electrons_per_atom": 9.8, "centre_eV": -1.66, "lower_mark_eV": -3.4, "upper_mark_eV": -0.6}, "In 5s": {"electrons_per_atom": 1.0, "centre_eV": -6.58, "lower_mark_eV": -12.7, "upper_mark_eV": -2.9}, "In 5p": {"electrons_per_atom": 1.6, "centre_eV": null, "lower_mark_eV": null, "upper_mark_eV": -1.6}, "Si 3p": {"electrons_per_atom": 2.3, "centre_eV": null, "lower_mark_eV": null, "upper_mark_eV": -2.9}, "Se 4p": {"electrons_per_atom": 4.6, "centre_eV": -3.47, "lower_mark_eV": -6.0, "upper_mark_eV": -0.9}}, "shares_within_0.3_eV_of_the_valence_band_top_percent": {"Se 4p": 48, "Cu 3d": 46, "In 5p": 1, "the rest": 4}, "shares_within_0.3_eV_of_the_conduction_band_bottom_percent": {"Se 4p": 29, "In 5s": 28, "Cu 3d": 3, "In 5p": 1, "the rest": 38}, "shares_of_the_highest_filled_state_percent": {"Se 4p": 53, "Cu 3d": 43, "In 5p": 1, "the rest": 4}, "shares_of_the_lowest_empty_state_percent": {"In 5s": 30, "Se 4p": 23, "Cu 3d": 2, "the rest": 46}}, "ground_state": {"method": "r²SCAN+rVV10", "program": "our DFT code", "energy_above_hull_meV_per_atom": 6, "magnetic_order": "none"}, "notes_on_the_results": {"notes": ["Part of In 5p lies far down, among the s bands, which pull its lower mark down to −13.8 eV, and can pull its centre too, which comes out at −5.90 eV, so neither is given as a value.", "Part of Si 3p lies far down, among the s bands, which pull its lower mark down to −13.6 eV, and can pull its centre too, which comes out at −6.54 eV, so neither is given as a value.", "Energies are from the valence-band top, and states are counted down to −12 eV, or −17 for In 5s, In 5p, Si 3p and Se 4p. A shell may have gaps between its marks, so its centre is a mean and needn't be a level. Weight in a distant band can pull a mark far out, and the centre too.", "At the conduction-band bottom the band is so light that few k-points lie near it, so the shares within 0.3 eV of it may be off by 10 points."]}, "run_times": {"this_property": ["Our DFT code, r²SCAN+rVV10 single point with density of states (15 atoms, 75 k-points, 500-point k-mesh for the density of states): 52 s on 16 vCPUs (AMD EPYC)."]}}